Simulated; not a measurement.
{"property": "capture of carriers at a defect's level", "host": "wurtzite ZnO", "formula": "ZnO", "space_group": "P6_3mc", "defect": "Na on a site of Zn next to a vacancy of Zn", "symbol": "Na_Zn–v_Zn", "level": "(-2/-3)", "series": ["Capture at the levels of Na_Zn–v_Zn in wurtzite ZnO", "Capture at the (-2/-3) level of Na_Zn in wurtzite ZnO, alone and with a neighbouring defect", "Capture at the (-2/-3) level of v_Zn in wurtzite ZnO, alone and with a neighbouring defect"], "method": "Every value is calculated by DFT, and not measured, in our plane-wave PAW DFT code. Each is under its method's name: the screened hybrid HSE06; DD-r²SCAN, which is r²SCAN with a share of 1/ε∞ = 0.229 of unscreened exact exchange; the middle-range hybrid HISS; or plain r²SCAN, whose gap is too narrow. The cell has 140 sites, on r²SCAN's lattice, with one mean-value k-point and smooth cutoffs centred on 510 eV (HSE06 and HISS) and 540 eV (DD-r²SCAN and r²SCAN). Each charge's start came from a search of many sites, shapes and spins in r²SCAN and HSE06, on an earlier build. HSE06 relaxed those starts. To find two states that a downhill path joins, one charge's structure is then given the other charge and relaxed. Each method relaxed both states at those spins, and followed each along the line through the minima, with closed shells kept unpolarised. Lower electronic states were searched for at both minima's structures, and not at the other points. The points take a looser SCF tolerance than the default, which moved a test's energy by under 0.2 meV. Where the carrier leaves its orbital on the defect, the difference of the two curves is extended as a straight line. Levels have Kumagai and Oba's correction (Phys. Rev. B 89, 195205), and count from that method's own band edges. The ions beyond the cell are added, as a second vibration that a point charge displaces, to the relaxation energies, Huang–Rhys factors, light, barriers and cross-sections. Cross-sections follow Alkauskas, Yan and Van de Walle (Phys. Rev. B 90, 075202), on each method's anharmonic curves. All take HSE06's electron–phonon coupling with the bands within 26 meV of the edge, uncorrected for the cell's charge, and a point charge's Sommerfeld factor at HSE06's harmonic mean mass. That analysis is by our own code. There is no spin–orbit coupling, dispersion term, vibrational entropy or narrowing of the gap by vibrations.", "lab_check": {"result": "This kind missed most of the marks that were set before it was compared with measurements. Only its levels passed. The figures are HSE06's, mostly for Si, Ge and GaN, and no gate oxide or silicon nitride was checked.", "levels": "Passed in HSE06 and DD-r²SCAN, and missed in the other two. 55 of 57 were found, and missed by 0.13 eV on average (10% of the gap), and by up to 0.67. DD-r²SCAN's missed by 0.13, HISS's by 0.18 and r²SCAN's by 0.28. Differences within a host missed by 0.14 eV, which is 90% of their mean size, though those over 0.2 eV had the right sign in 93% of pairs. The only three in oxides (Ga₂O₃ and ZnO) were all about 0.4 eV too shallow (34 to 71% of their depth). HSE06's gaps of GaN and AlN are 8% too narrow, and the other hybrids' 5 to 16% too wide. Oxides' gaps may be further off.", "relaxation_energies": "Missed. 20 were too large by 0.17 eV on average (53% of the measured mean), as an offset and not a factor, and the other hybrids' were larger still. In GaN about 0.07 eV of that comes from how the measured ones are defined. Changes within a host were good to 28%, and those over 0.1 eV had the right sign in 96% of pairs. Ten phonon energies were 37% too low, largely as they leave out the ions beyond the cell.", "light": "Missed. All 16 energies were too low, by 0.45 eV on average (17%; DD-r²SCAN's missed by 12% and HISS's by 11%) and by up to 1.3 in ZnO, though changes over 0.2 eV within a host all had the right sign. Ten widths in GaN were within 11% on average, but their order was unreliable.", "cross_sections": "Missed badly. 30 of 44 got a value. The 16 that release under three times their relaxation energy were off by a median factor of 10, and by up to 10⁵. The other 14 were off by a median factor of about 6,000, and by up to 10¹⁰ or more, nearly all too low, as were all 7 at attractive centres.", "barriers": "Missed. The cross-sections' own had a value for only 11, which missed by 0.02 eV on average, or as much as their size. Of the 16 classical barriers on the curves, 8 were under 0.1 eV, and the rest were 0.12 to 2.3 eV. So a high barrier or a small cross-section here doesn't show that the real capture is slow."}, "known_error": "A random sample, of 69 levels of 25 defects, was repeated in HSE06 in a cell about twice as large, at one k-point. In gaps over 2 eV the levels moved by 0.3% of the gap on average, the relaxation energies by 1.5% of their mean and the barriers by 5% of theirs. In narrower gaps those were 1.3%, 7% and 27%, the last mostly in a few cases. Cross-sections typically moved under twofold, but at worst by over 10⁵ (in Ge). By the later, fuller set of those repeats, about one in nine distances between the minima, and one in seven Huang–Rhys factors, moved by 10% or more. Searching 26 crossings in all coordinates changed their barriers by about 20% of their mean, and lowered 5 by over 0.1 eV. In a small cell, VASP's HSE06 repeated 172 sums of the two relaxation energies to 0.3% of their mean in the wider gaps, and to 0.5% in the narrower. In one more it ended in another electronic state, and was 55% higher. A barrier that rests on an extended curve is rough. Searching 61 defects again, with three times the random moves, found a lower state at 7 of their 183 stable charges (4%).", "definitions": "Q is the mass-weighted distance along the straight line from the higher charge's minimum (x = 0) to the lower's (x = 1). A charge's relaxation energy is its energy at the other's structure above its own minimum. Its phonon energy is from the cell's curvature along Q about that minimum, and its Huang–Rhys factor counts the phonons in its relaxation. A barrier on the curves is the least classical energy at which the two states meet, with the carrier at its band's edge. Tunnelling or a crossing off the line can make a real activation energy far lower, and a repulsive centre's field adds to it. Marcus's is (released − λ)²/4λ, for the mean relaxation energy λ, where the two are within twofold. A capture is inverted if it releases more than the final charge's relaxation energy. Light's energies are vertical ones, between the level and that band's edge. They're given where they lie in the gap and both charges keep the carrier on the defect, and don't show that it glows. A width is at half height, for a Gaussian. It takes one vibration along the line for all those in the cell, and so is narrower than they would give wherever soft and stiff ones both take part. A cross-section is for direct capture by many phonons alone, into one final structure, and is the coefficient over √(3kT/m), with the density-of-states mass. It leaves out capture through excited or hydrogen-like states, other vibrations, Auger capture and light, so a real one can be far larger. The carrier is taken to be in its band, though many oxides trap holes by themselves. A host's atom between the sites, with an empty site beside it, has sometimes just swung aside by about 1 Å, with its bonds whole. A small v is a vacancy.", "notes_with_values_in_HSE06_unless_they_name_another_method": ["Some of these results are doubtful; see the notes after them."], "band_gap_eV": {"HSE06": 2.54, "DD-r²SCAN": 3.35, "HISS": 3.46, "r²SCAN": 1.26}, "level_above_valence_band_eV": {"HSE06": 1.82, "DD-r²SCAN": 2.36, "HISS": 2.41, "r²SCAN": 0.95}, "distance_between_the_minima_u½Å": {"HSE06": 6.62, "DD-r²SCAN": 6.78, "HISS": 6.86, "r²SCAN": 5.6}, "longest_move_of_an_atom_Å": {"HSE06": 0.68, "DD-r²SCAN": 0.71, "HISS": 0.74, "r²SCAN": 0.57}, "part_of_each_relaxation_energy_from_ions_beyond_the_cell_eV": 0.21, "states": [{"charge": -2, "net_spin_μB": 1, "structure_in_HSE06": "One Na lies on a 4-fold site of Zn, with 4 O at 2.15 to 2.20 Å. A 4-fold site of Zn is empty, 3.16 Å from the Na.", "relaxation_is_a_rough_one_from_an_extended_curve_in": "r²SCAN", "relaxation_energy_eV": {"HSE06": 1.0, "DD-r²SCAN": 1.25, "HISS": 1.52, "r²SCAN": 0.41}, "phonon_energy_meV": {"HSE06": 23, "DD-r²SCAN": 25, "HISS": 26, "r²SCAN": 17}, "Huang_Rhys_factor": {"HSE06": 37.0, "DD-r²SCAN": 45.0, "HISS": 54.0, "r²SCAN": 15.0}}, {"charge": -3, "net_spin_μB": 0, "structure_in_HSE06": "One Na lies 0.32 Å from a 4-fold site of Zn, with 4 O at 2.19 to 2.25 Å. A 4-fold site of Zn is empty, 2.89 Å from the Na. Of the host's other atoms, these have drawn together: Zn–O from 3.23 to 2.05 Å. Of the host's other atoms, these have drawn apart: Zn–O from 1.98 to 2.78 Å.", "relaxation_energy_eV": {"HSE06": 1.07, "DD-r²SCAN": 1.12, "HISS": 1.18, "r²SCAN": 0.64}, "phonon_energy_meV": {"HSE06": 26, "DD-r²SCAN": 28, "HISS": 28, "r²SCAN": 22}, "Huang_Rhys_factor": {"HSE06": 35.0, "DD-r²SCAN": 36.0, "HISS": 38.0, "r²SCAN": 23.0}}], "electron_capture": {"reaction": "Na_Zn–v_Zn(-2) + e⁻ → Na_Zn–v_Zn(-3)", "centre": "repulsive", "energy_released_eV": {"HSE06": 0.72, "DD-r²SCAN": 0.99, "HISS": 1.05, "r²SCAN": 0.31}, "barrier_on_the_curves_eV": {"HSE06": 0.06, "DD-r²SCAN": 0.01, "HISS": 0.01, "r²SCAN": 0.07}, "Marcus's_barrier_eV": {"HSE06": 0.02, "DD-r²SCAN": 0.01, "HISS": 0.02, "r²SCAN": 0.02}, "absorbed_light_that_frees_the_carrier_eV": {"HSE06": 1.72, "DD-r²SCAN": 2.24, "HISS": 2.56}, "doubts_on_the_cross_section": "In HSE06 the curves cross close to the minimum at which the coupling was taken, where a coupling that is linear in the move vanishes, so the cross-section may be off tenfold or more, mostly by being too small.", "direct_multiphonon_cross_section_at_300_K_cm²": {"HSE06": 1.7e-20, "r²SCAN": 6.4e-20}, "in_HSE06": {"coupling_eV_per_u½Å": 0.013, "coupling_taken_at": "Na_Zn–v_Zn(-2)", "Sommerfeld_factor_at_300_K": 0.00053, "coefficient_at_300_K_cm³_per_s": 3.9e-13, "cross_section_cm²": {"150 K": 5.6e-22, "450 K": 7.7e-20}, "its_activation_energy_near_300_K_eV": 0.11}}, "hole_capture": {"reaction": "Na_Zn–v_Zn(-3) + h⁺ → Na_Zn–v_Zn(-2)", "centre": "attractive", "energy_released_eV": {"HSE06": 1.82, "DD-r²SCAN": 2.36, "HISS": 2.41, "r²SCAN": 0.95}, "barrier_rests_on_an_extended_curve_in": "HSE06, DD-r²SCAN, HISS and r²SCAN", "barrier_on_the_curves_eV": {"HSE06": "0.2 to 0.5, by where the extension begins"}, "Marcus's_barrier_eV": {"HSE06": 0.15, "DD-r²SCAN": 0.29, "HISS": 0.21, "r²SCAN": 0.08}, "emitted_light_eV": {"HSE06": 0.82, "DD-r²SCAN": 1.11, "HISS": 0.9}, "its_width_at_0_K_eV": {"HISS": 0.34}, "doubts_on_the_cross_section": "An attractive centre often captures much faster through its hydrogen-like states.", "direct_multiphonon_cross_section_at_300_K_cm²": {"DD-r²SCAN": 7e-18, "HISS": 7.7e-17, "r²SCAN": 6.3e-15}, "its_range_among_the_hybrids_in_decades": 1.0, "in_HSE06": {"coupling_eV_per_u½Å": 0.016, "coupling_taken_at": "Na_Zn–v_Zn(-2)", "Sommerfeld_factor_at_300_K": 45.0}}, "agreement_between_methods": {"the_level_lies": {"in the gap's upper half": "HSE06, DD-r²SCAN, HISS and r²SCAN"}, "the_lower_barrier_on_the_curves_is": {"the electron's": "DD-r²SCAN, HISS and r²SCAN"}, "the_electron's_capture_is": {"not inverted": "HSE06, DD-r²SCAN, HISS and r²SCAN"}, "the_hole's_capture_is": {"inverted": "HSE06, DD-r²SCAN, HISS and r²SCAN"}, "range_of_λ_among_the_hybrids_as_percent_of_its_mean": 27}, "atoms_in_HSE06": {"orbital_that_takes_the_carrier": "By Löwdin's projections at x = 0.5 and one k-point, which can make like atoms differ, it has 75% on O6 (mostly p), and 2% on the half of the atoms that is furthest from the defect.", "bonds_and_near_distances_that_change_most_Å_from_-2_to_-3": ["Zn1–O6 3.077 → 2.052", "Zn1–O8 2.024 → 2.785", "O3–O7 3.575 → 3.786", "O7–O2 3.574 → 3.786", "Zn2–O9 2.030 → 2.183", "O7–O6 3.429 → 3.320", "O5–Na1 2.187 → 2.255", "O4–Na1 2.187 → 2.255", "O8–Zn2 1.970 → 1.910"], "shortest_distances_between_a_vacancy's_neighbours_Å": ["O–O 3.43 → 3.32 (3.21 in the perfect crystal)", "O–O 3.56 → 3.58 (3.24 in the perfect crystal)", "O–O 3.64 → 3.58 (3.24 in the perfect crystal)", "O–O 3.64 → 3.59 (3.24 in the perfect crystal)", "O–O 3.57 → 3.79 (3.21 in the perfect crystal)", "O–O 3.57 → 3.79 (3.21 in the perfect crystal)"], "columns": "atom | place at x = 0, in Å from the defect's middle | move to x = 1, in Å | moments at x = 0 and 1, in μB | Bader charges likewise", "nearest_atoms": ["Na1 | 0.00 -0.88 -1.32 | 0.00 0.02 0.33 | 0.01 0.00 | 0.86 0.86", "O1 | 0.00 1.14 -2.04 | 0.00 -0.06 0.06 | 0.00 0.00 | -1.33 -1.33", "O2 | 1.78 1.89 0.63 | 0.01 0.02 0.02 | 0.00 0.00 | -1.29 -1.30", "O3 | -1.78 1.89 0.63 | -0.01 0.02 0.02 | 0.00 0.00 | -1.29 -1.30", "O4 | 1.76 -2.00 -1.97 | -0.04 0.02 0.04 | 0.00 0.00 | -1.33 -1.33", "O5 | -1.76 -2.00 -1.97 | 0.04 0.02 0.04 | 0.00 0.00 | -1.33 -1.33", "O6 | 0.00 -1.27 0.85 | 0.00 0.13 0.36 | 0.86 0.00 | -0.77 -1.33", "O7 | 0.00 0.84 3.55 | 0.00 0.05 0.28 | 0.01 0.00 | -1.29 -1.31", "Zn1 | 0.00 -1.01 3.91 | 0.00 0.11 -0.67 | 0.00 0.00 | 1.31 1.32", "O8 | 0.00 -1.04 5.93 | 0.00 -0.02 0.09 | 0.00 0.00 | -1.31 -1.31", "Zn2 | 0.00 0.87 6.41 | 0.00 -0.04 -0.17 | 0.00 0.00 | 1.31 1.32", "O9 | 0.00 0.88 8.44 | 0.00 0.02 -0.02 | 0.00 0.00 | -1.31 -1.31"]}, "curves_in_HSE06": {"columns": "x | Q in u½Å | the cell's energy in eV above its own minimum, of Na_Zn–v_Zn(-2) | of Na_Zn–v_Zn(-3). Brackets mark a point that the curve leaves out, as one charge's electrons are changing their state there or before it, and a dash one that wasn't obtained.", "points": ["-0.66 | -4.34 | 2.682 | 4.445", "-0.53 | -3.52 | 1.467 | 3.076", "-0.39 | -2.57 | 0.646 | 2.070", "-0.27 | -1.76 | 0.257 | 1.512", "0.00 | 0.00 | 0.000 | 0.857", "0.17 | 1.10 | 0.061 | 0.641", "0.33 | 2.21 | 0.203 | 0.482", "0.50 | 3.31 | 0.380 | 0.339", "0.67 | 4.41 | 0.558 | 0.196", "0.83 | 5.52 | (0.699) | 0.065", "1.00 | 6.62 | (0.789) | 0.000", "1.26 | 8.37 | (1.203) | 0.377", "1.32 | 8.73 | (1.446) | 0.621", "1.43 | 9.49 | (2.287) | 1.469", "1.53 | 10.10 | (3.502) | 2.695"]}, "host_crystal": {"primitive_cell_Å": ["3.2354 0.0000 0.0000", "-1.6177 2.8020 0.0000", "0.0000 0.0000 5.2115"], "supercell_matrix": [[2, 4, -1], [1, -3, -1], [-4, -3, -1]], "nearest_image_Å": 12.4, "means_over_directions_in_r²SCAN": {"optical_permittivity": 4.36, "static_permittivity": 9.08, "mean_longitudinal_optical_phonon_meV": 70}, "masses_of_one_band_and_valley_in_HSE06": {"electron": {"density_of_states": 0.25, "harmonic_mean": 0.25}, "hole": {"density_of_states": 1.7, "harmonic_mean": 0.7}}}, "notes_on_the_results": {"notes_with_values_in_HSE06_unless_they_name_another_method": ["In the search for starts this pair at -2 and -3 lay above its separated parts at every Fermi level, so there it isn't bound, and would last only while they can't move.", "In HSE06 the range of the hole's barrier includes an extension from a point at which two orbitals seem to mix, which tends to be too high.", "In HSE06 and DD-r²SCAN the carrier changes its orbital on the defect between the minima. The curves keep to one orbital, so barriers beyond that change are less sure.", "In HSE06, DD-r²SCAN and HISS an atom moves by over 0.6 Å, so one straight vibration describes the change only roughly."]}, "run_times": ["HSE06 relaxation and search for lower electronic states in our DFT code, 3 runs (139 atoms): 18 to 37 s each on one H100.", "HSE06 in our DFT code: both charges' relaxations, the points of both curves, and the searches for lower electronic states (139 atoms): 245 s on one H100.", "HSE06 relaxation of the perfect supercell, and band edges in the primitive cell, in our DFT code (140 atoms): 13 s on one H200.", "HSE06 electron–phonon couplings with the band edges in our DFT code (139 atoms): 121 s on one H100.", "DD-r²SCAN in our DFT code: both charges' relaxations, the points of both curves, and the searches for lower electronic states (139 atoms): 267 s on one H100.", "DD-r²SCAN relaxation of the perfect supercell, and band edges in the primitive cell, in our DFT code (140 atoms): 17 s on one H200.", "HISS in our DFT code: both charges' relaxations, the points of both curves, and the searches for lower electronic states (139 atoms): 267 s on one H100.", "HISS relaxation of the perfect supercell, and band edges in the primitive cell, in our DFT code (140 atoms): 26 s on one H200.", "r²SCAN in our DFT code: both charges' relaxations, the points of both curves, and the searches for lower electronic states (139 atoms): 843 s on 32 vCPUs (AMD EPYC 9755).", "r²SCAN relaxation of the perfect supercell, and band edges in the primitive cell, in our DFT code (140 atoms): 12 s on 32 vCPUs (AMD EPYC)."]}